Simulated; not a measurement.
{"formula": "NpIClF", "space_group": "R3m", "property": "Mössbauer parameters", "of": {"nucleus": "237Np"}, "method": {"name": "r²SCAN+rVV10", "program": "dft", "known_error": "In our tests its isomer shifts missed 6 measured ones by 6 mm/s on average, of a range of 92."}, "notes": ["The parameters are for atoms at rest. They are calculated with harder PAW data than usual. Velocities are for the γ ray of 59.54 keV. The coupling is eQVzz, for the ground level's tabulated quadrupole moment Q of +3886 mb (Stone, IAEA, INDC(NDS)-0833, 2021).", "The isomer shift is against NpAl₂, from the density at the nucleus by a straight line that is fitted to the measured shifts of 6 sites. So few sites, of which only one is in a metal, make the known error itself unsure. The one of Np(VI) was missed by 16 mm/s when it was left out of the fit. We haven't compared this nucleus's calculated couplings with measured ones.", "Spin–orbit coupling is left out, which can move the gradients at and beside Np and I. In our tests it moved some heavy elements' by next to nothing, and Bi's in Bi₂Se₃ by over half.", "The gradients are those of the magnetic state, whose order, uneven filling of the orbitals or slight distortion can give a site a gradient or an asymmetry that the structure's symmetry forbids.", "The remaining notes are on the crystal's structure and ground state.", "A partly filled 5f shell has several states in r²SCAN, and a calculation can end in one that is up to 0.1 eV per atom above the lowest, with another gap and another ranking of the magnetic orders.", "The ground state's moments on neptunium are the spins alone, without the orbital moments that spin–orbit coupling brings. The real moments on neptunium, and their order, may be quite different, or they may vanish.", "r²SCAN puts the filled 5f levels of neptunium too high and the empty ones too low, so the real gap may be much wider than r²SCAN's, as it was by 1.5 to 2 eV in our tests of three dioxides.", "With spin–orbit coupling a gap in r²SCAN+rVV10 is usually too narrow, so it needn't be nearer the real one than the gap without.", "r²SCAN+rVV10 can choose the wrong magnetic order, or give one to a crystal that really has none."], "caution": "The crystal's structure or ground state is in some doubt; see the notes after the results.", "structure": {"cell": {"a": 4.17, "c": 21.192}, "sites": [["Np", "3a", 0, 0, 0], ["I", "3a", 0, 0, 0.4389], ["Cl", "3a", 0, 0, 0.254], ["F", "3a", 0, 0, 0.667]], "relaxed_in": "r²SCAN+rVV10", "starting_structure": "a calculated one from the Alexandria database"}, "values": {"sites": {"Np": {"isomer_shift_mm_per_s": 34, "quadrupole_coupling_mm_per_s": null}}}, "ground_state": {"method": "r²SCAN+rVV10", "program": "dft", "energy_above_hull_meV_per_atom": 0, "magnetic_order": "ferromagnetic", "kind_of_order_is_decided_in_this_method": false}, "notes_on_the_results": {"notes": ["At Np the calculation gives a quadrupole coupling eQVzz of +69.57 mm/s, from Vzz = +35.6 along c and η = 0, with Vzz in 10²¹ V/m².", "No quadrupole coupling is given as a value, since the f shell may be partly filled, and this calculation can't be relied on for which of its orbitals are filled.", "No hyperfine field is given, since at Np it usually comes mostly from the 5f electrons' orbital moment, which needs spin–orbit coupling.", "The remaining notes are on the crystal's structure and ground state.", "The magnetic order is undecided, since the lowest states are too close to rank with confidence."]}, "run_times": {"this_property": ["r²SCAN+rVV10 single point with electric field gradients (4 atoms, 392 k-points, spin-polarised, 800 eV cutoff): 3.4 min on 4 vCPUs (Intel Xeon)."]}}